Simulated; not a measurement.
{"step": "O–H → H on another O, sought towards the channel's middle, in a cell of charge +1", "site": "one of the stack's own O atoms", "place": "2.9 Å into the amorphous InGaZn₄O₇ from interface 2, amorphous InGaZn₄O₇ over amorphous HfO₂", "stack": "amorphous HfO₂ on amorphous InGaZn₄O₇", "series": ["a proton's hop in amorphous InGaZn₄O₇, towards the channel's middle, in a stack of amorphous HfO₂ on amorphous InGaZn₄O₇, by its depth at interface 2, amorphous InGaZn₄O₇ over amorphous HfO₂"], "model": "The clean cell has 263 atoms and is 11.0 × 11.0 Å in the plane. It repeats 14 Å of amorphous InGaZn₄O₇ and 12 Å of amorphous HfO₂, with no vacuum. The periodic stack has 14 Å of amorphous InGaZn₄O₇ and 12 Å of amorphous HfO₂, with two abrupt interfaces and no hydrogen. Both glasses were melted and quenched together, with walls to keep their cations from mixing, on the learned potential NEP89, and then annealed on the learned potential PET-MAD, while a restraint kept the layers from polarising along the normal. This one was chosen from 10 that r²SCAN relaxed, by their energies, gaps, built-in fields and odd coordinations. r²SCAN aged it by keeping whichever of 560 local disturbances lowered it, and relaxed its atoms and its period at a fixed area. It is one model of many possible local structures.", "method": "Plane-wave PAW DFT in our DFT code, with waves that fade out about a cutoff of 510 eV and end at 561, the one k-point (¼, ¼, ¼) and 0.01 eV of Gaussian smearing. A model of springs sketched routes for this step, with its possible partners and the sides from which they meet. A learned potential followed those, and proposed 3 routes. The meta-GGA r²SCAN took a single point at each one's top, and relaxed the ends of each, with all atoms free in a fixed lattice. It ran a climbing-image nudged elastic band of five inner images on 2 of them, and the one with about the lowest top is given, with a preference for the named bonds and for low ends. The screened hybrid HSE06 then relaxed that route's ends and band again. The values in the double range-separated hybrid HISS are single points on HSE06's structures. A charge's periodic images are removed by this study's own solution of Komsa and Pasquarello's model for layered dielectrics. A band edge is the bulk's in the same functional, lined up by the potential in its layer. Every functional's start, top and end were solved with a search for lower electronic states. This is one step at one site of one model, and another mechanism can be lower. The energies have no vibrations, tunnelling or temperature.", "known_errors": "Against 10 measured activation energies of H₂'s reaction with dangling bonds and of the H's loss, with zero-point terms, HSE06 was 0.35 eV off on average (16% of their size). That missed our marks, but beat predicting no change between like cases. The others' mean misses were: HISS 0.36 eV (17%), r²SCAN 0.39 eV (18%). At the Si and Ge of a channel, its barriers counted from H₂ in the gas were on average 0.33 eV too low (21%), and its energies to free an H atom 0.48 eV too high (18%). Some of the measured barriers count from H₂ dissolved in the oxide, which could move that first error by 0.1 eV (6%) either way. Those are all in Si, SiGe, SiC or SiO₂, and no other material's, passivant's or step's energy was checked. In 162 cases drawn at random, a wider search from another seed found a top over 0.1 eV lower in r²SCAN for 11, by up to 1.05 eV (65% of its barrier). In 124 cases, VASP's r²SCAN barrier on the same structures differed by 0.01 eV on average (0.9%).", "notes": ["In r²SCAN another route's start, with the reactants placed otherwise, lies 0.14 eV under this one's, so the barrier from there is that much higher.", "The two paths differ in whether Ga3–O193 changes, so some of the functionals' spread may come from that."], "conventions": "The reaction energy is the end's less the start's. Each is this route's own local minimum, with the reactants or the products side by side, and their lowest form can lie well under it. Atoms keep their numbers in the clean stack, but for added ones and the site's own H, which follow those, and z runs across the layers. Each near atom is given in one periodic image, so a bond may cross the cell's edge. An IAO charge is an atom's charge in our DFT code's intrinsic atomic orbitals. This thin cell's gap is wider than the bulk's, so it can hold a carrier on atoms that it would leave in a thick layer.", "bonds_in_HSE06": {"broken": ["Zn38–O93", "Zn42–O253", "O193–H264"], "formed": ["Zn38–O209", "O93–H264", "Hf179–O198"]}, "barrier_eV": {"HSE06": 0.37, "HISS": 0.45, "r²SCAN": 0.34}, "reverse_barrier_eV": {"HSE06": 0.16, "HISS": 0.16, "r²SCAN": 0.17}, "reaction_energy_eV": {"HSE06": 0.21, "HISS": 0.29, "r²SCAN": 0.17}, "agreement_of_the_functionals": {"spread_of_the_barrier": "0.11 eV, or 30% of HSE06's barrier", "all_give_the_reaction_energy_one_sign": true}, "paths": {"HSE06": {"distance_along_it_angstrom": [0.0, 0.36, 0.87, 1.33, 1.79, 2.19, 2.65], "uncorrected_energy_eV": [0.0, 0.01, 0.09, 0.23, 0.36, 0.22, 0.2], "lengths_angstrom": {"Zn38–O93": [2.05, 2.07, 2.16, 2.49, 2.73, 2.83, 2.84], "Zn38–O209": [2.91, 2.86, 2.68, 2.35, 2.18, 2.13, 2.13], "Zn42–O253": [2.3, 2.3, 2.37, 2.46, 2.57, 2.65, 2.71], "O93–H264": [2.35, 2.28, 1.95, 1.67, 1.24, 1.01, 1.0], "Hf179–O198": [2.99, 2.76, 2.57, 2.48, 2.46, 2.46, 2.51], "O193–H264": [0.97, 0.97, 0.97, 0.99, 1.19, 1.56, 1.67]}}, "r²SCAN": {"distance_along_it_angstrom": [0.0, 0.56, 0.96, 1.42, 1.88, 2.61, 2.96], "uncorrected_energy_eV": [0.0, 0.02, 0.06, 0.15, 0.34, 0.19, 0.17], "lengths_angstrom": {"Ga3–O193": [2.92, 2.9, 2.81, 2.62, 2.45, 2.28, 2.18], "Zn38–O93": [2.05, 2.05, 2.05, 2.09, 2.22, 2.64, 2.78], "Zn38–O209": [2.9, 2.92, 2.95, 2.86, 2.76, 2.3, 2.18], "Zn42–O253": [2.3, 2.37, 2.45, 2.54, 2.66, 2.71, 2.73], "O93–H264": [2.35, 2.18, 1.98, 1.66, 1.2, 1.0, 0.99], "Hf179–O198": [3.0, 2.89, 2.98, 2.88, 2.98, 2.66, 2.61], "O193–H264": [0.97, 0.97, 0.97, 1.0, 1.24, 1.64, 1.72]}}}, "hydrogen's_vibrations_in_r²SCAN": {"moving_atoms_with_all_others_held": ["H264"], "harmonic_modes_per_cm": {"start": [787, 930, 3453], "top": ["682i", 1236, 1531], "end": [795, 1277, 3041]}, "zero_point_energy_to_add_eV": {"barrier": {"H": -0.149, "D": -0.105}, "reverse_barrier": {"H": -0.145, "D": -0.103}, "reaction_energy": {"H": -0.004, "D": -0.003}}}, "rates": {"about": "Estimates as (kT/h) exp(−barrier/kT), with any zero-point term above, and with no entropy or tunnelling. They are for atoms that already lie as at that end, so the supply of a reactant isn't in them. A barrier under 0.15 eV has none, nor has a path with no top between its ends, or an end that is held or that lies over a dip. The isotope ratio is from the harmonic partition functions of the modes above. An error of 0.1 eV is a factor of 18 at 125 °C, and of 6 at 400 °C.", "forward at 125 °C": {"log10_per_second": {"HSE06": 10.1, "HISS": 9.1, "r²SCAN": 10.5}, "spread_in_decades": 1.4, "rate_over_that_with_D_for_every_moving_H": 3.9}, "forward at 400 °C": {"log10_per_second": {"HSE06": 11.5, "HISS": 10.9, "r²SCAN": 11.7}, "spread_in_decades": 0.8, "rate_over_that_with_D_for_every_moving_H": 2.4}}, "electrons_in_HSE06": {"gap of amorphous InGaZn₄O₇, eV": 2.47, "start": {"iao_charges": {"H264": 0.37, "O93": -1.14, "O193": -1.09}}, "top": {"iao_charges": {"H264": 0.34, "O93": -1.0, "O193": -1.17}}, "end": {"iao_charges": {"H264": 0.35, "O93": -0.92, "O193": -1.23}}}, "ends_in_HSE06": {"start": [{"atom": "H264", "bonds_angstrom": {"O193": 0.968}}, {"atom": "O93", "bonds_angstrom": {"Ga1": 1.794, "Zn52": 1.959, "Zn38": 2.054}, "bond_angles_degrees": [113.3, 119.5, 124.3]}, {"atom": "O193", "bonds_angstrom": {"H264": 0.968, "Zn51": 1.91, "Zn61": 2.036, "Zn42": 2.16}, "bond_angles_degrees": [92.3, 98.4, 108.6, 111.0, 119.1, 121.8]}], "end": [{"atom": "H264", "bonds_angstrom": {"O93": 0.995}}, {"atom": "O93", "bonds_angstrom": {"H264": 0.995, "Ga1": 1.838, "Zn52": 2.026}, "bond_angles_degrees": [98.6, 111.9, 130.6]}, {"atom": "O193", "bonds_angstrom": {"Zn51": 1.903, "Zn61": 2.034, "Zn42": 2.041}, "bond_angles_degrees": [88.1, 99.7, 106.2]}]}, "near_atoms_in_HSE06_angstrom": {"start": {"H264": [-0.42, -0.81, -0.13], "O193": [0.15, -1.05, -0.87], "O93": [0.01, 1.4, 0.55], "Zn51": [1.63, 0.15, -1.04], "O204": [-1.66, -0.88, 1.18], "Ga1": [-1.19, 0.87, 1.77], "Zn42": [-1.24, -0.66, -2.48], "Zn52": [1.8, 2.06, 0.98], "Ga3": [-0.5, -2.39, 1.64], "Zn38": [-0.63, 1.95, -1.33], "O226": [1.22, 1.9, -1.97], "O110": [1.09, -1.78, 2.27], "O252": [3.1, 0.84, 0.12], "Zn61": [0.39, -2.99, -1.45], "O198": [-2.12, 0.93, -2.05], "O188": [0.49, -0.49, -3.49], "O79": [-0.66, 0.35, 3.48], "O130": [-0.49, -3.62, 0.21], "O221": [-2.65, 2.15, 1.65], "O235": [2.04, 1.68, 2.95], "O259": [-0.97, -2.64, -2.88], "O189": [-1.31, 3.76, -1.0], "O203": [1.05, 3.92, 1.6], "O209": [-0.29, 1.94, -4.22], "O253": [-1.83, -0.7, -4.7], "Hf179": [-2.11, 1.34, -5.02]}, "top, those over 0.1 Å from the start": {"H264": [0.0, 0.0, 0.0], "O193": [0.15, -0.94, -0.7], "O93": [-0.02, 1.11, 0.55], "Zn51": [1.72, 0.01, -1.22], "O204": [-1.79, -0.89, 1.25], "Ga1": [-1.28, 0.82, 1.81], "Zn42": [-1.14, -0.64, -2.25], "Zn52": [1.73, 1.95, 0.9], "Ga3": [-0.54, -2.32, 1.54], "Zn38": [-0.58, 2.1, -1.93], "O226": [1.33, 1.89, -1.94], "Zn61": [0.41, -2.9, -1.39], "O198": [-2.11, 0.97, -2.46], "O188": [0.51, -0.4, -3.45], "O189": [-1.31, 3.71, -1.09], "O203": [0.98, 3.83, 1.54], "O209": [-0.24, 2.05, -4.09], "Hf179": [-2.11, 1.34, -4.89]}, "end, those over 0.1 Å from the start": {"H264": [0.03, 0.34, 0.2], "O193": [0.19, -1.1, -0.61], "O93": [-0.02, 1.23, 0.65], "Zn51": [1.69, -0.06, -1.17], "O204": [-1.8, -0.81, 1.2], "Ga1": [-1.34, 0.86, 1.87], "Zn42": [-1.11, -0.68, -2.13], "Ga3": [-0.46, -2.2, 1.36], "Zn38": [-0.6, 2.11, -1.99], "O226": [1.3, 1.85, -1.89], "O198": [-2.11, 0.91, -2.42], "O188": [0.49, -0.44, -3.4], "O189": [-1.31, 3.71, -1.11], "O203": [1.01, 3.85, 1.53], "O209": [-0.25, 2.02, -4.09], "Hf179": [-2.12, 1.31, -4.9]}}, "other_routes_in_r²SCAN": ["Its top lies 0.06 eV over the given one's."], "run_times": ["r²SCAN relaxation in our DFT code (263 atoms): 108 s on 16 vCPUs (AMD EPYC).", "r²SCAN single point with a search for lower states in our DFT code, 4 runs (263 to 264 atoms): 173 to 300 s each on 32 vCPUs (AMD EPYC).", "sketches of the reaction's routes from a model of springs: 5 s on 2 vCPUs (AMD EPYC).", "searches for saddles and their ends with a learned potential, and not DFT (264 atoms): 16 s on one shared H100.", "r²SCAN single point in our DFT code, 3 runs (264 atoms): 76 to 122 s each on 16 vCPUs (AMD EPYC).", "r²SCAN relaxation of a reaction's end in our DFT code, 6 runs (264 atoms): 237 to 451 s each on 16 vCPUs (AMD EPYC).", "r²SCAN elastic band in our DFT code, 2 runs (264 atoms): 622 to 1,458 s each on 32 vCPUs (AMD EPYC).", "HSE06 relaxation in our DFT code (263 atoms): 42 s on one H200.", "HSE06 single point with a search for lower states in our DFT code (263 atoms): 1,211 s on 32 vCPUs (AMD EPYC).", "HSE06 relaxation of a reaction's end in our DFT code, 2 runs (264 atoms): 31 to 38 s each on one H200.", "HSE06 elastic band in our DFT code (264 atoms): 118 s on one H100.", "HSE06 single point with a search for lower states in our DFT code, 3 runs (264 atoms): 64 to 66 s each on one H100.", "HISS single point with a search for lower states in our DFT code, 3 runs (264 atoms): 81 to 105 s each on one H200.", "HISS single point with a search for lower states in our DFT code (263 atoms): 1,617 s on 32 vCPUs (AMD EPYC).", "r²SCAN displacements of hydrogen in our DFT code, 3 runs (264 atoms): 342 to 424 s each on 16 vCPUs (AMD EPYC)."]}